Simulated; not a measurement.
{"property": "energy of a planar fault in a random alloy", "host": "AlN", "host_structure": "wurtzite", "alloy": "Al(1−x)Sc(x)N at x = 0.083", "fault": "I2 stacking fault on (0 0 0 1)", "series": ["The I2 stacking fault on (0 0 0 1) in wurtzite Al(1−x)Sc(x)N", "The I2 stacking fault on (0 0 0 1) in wurtzite AlN with a guest on a twelfth of the sites of Al"], "definition": "The energy is the excess over the same cell before it slips, for each unit of area. It's the mean over six planes, each slipped in turn in its three directions, with no atoms changing places, and so with no segregation. The alloy is taken as random, in the host's structure, and needn't be stable so.", "method": "r²SCAN, with plane waves and PAW, in a leaning periodic cell of 144 atoms with no vacuum, and one fault in its 15 Å. The cell is a special quasirandom one of our own making, with as many guests in each plane, annealed so that their pairs, and the changes in those on slipping, are near a random alloy's. Its volume and c/a and atoms were relaxed. After each slip the atoms and the cell's height relaxed again. The plane waves faded out smoothly about a cutoff of 510 eV, with Gaussian smearing of 0.02 eV, and energies are taken to zero width. It was relaxed on 2×2×1 k-points, and its energy is on 3×3×2. The DFT code's search for lower electronic states ran on each final structure, and included magnetic ones. HSE06 and PBEsol repeated every slip as single points on r²SCAN's structures, at 480 and 480 eV. The structures were scaled by 1.002 for PBEsol, which brings the pure host to that functional's own volume. HSE06 took the coarser mesh, and its energies add r²SCAN's change from that to the finer one. There is no spin–orbit coupling, and no vibration or temperature. r²SCAN took 3 such cells, from different seeds, and the energy is their mean. The other methods took the first alone, and add r²SCAN's change from that to the mean. The details below are the first's.", "known_errors": "The changes from the pure host missed their check against six measured alloys, of Cu, Ag, Ni and Ge. All fell, as measured, but five fell too far, and the median error was 91% (19 mJ/m²). In Cu that can take the energy below zero, where the measured ones stay positive. The one semiconductor was GeSi, whose measured change is within its own error. Real alloys needn't be random. Denser k-meshes moved three metallic alloys' energies by about 2 mJ/m² or less, which is up to a third of a small one. Six pure metals in this short cell were within 3 mJ/m² of their own records, which is 16% for Ag. Dilute cells from different seeds can be alike, and then understate the error.", "fault_energy_mJ_per_m2": {"r2SCAN": 271, "HSE06": 294, "PBEsol": 256}, "agreement": "The methods agree on the sign. They span 38, or 14% of their mean size.", "by_cell_r2SCAN_mJ_per_m2": [268, 269, 277], "by_slip_mJ_per_m2": {"r2SCAN": [275, 259, 260, 264, 274, 264, 272, 274, 264, 271, 273, 279, 267, 267, 264, 271, 263, 263], "HSE06": [298, 282, 283, 287, 296, 287, 295, 297, 287, 293, 295, 302, 289, 289, 286, 293, 286, 286], "PBEsol": [258, 243, 246, 249, 257, 249, 257, 256, 250, 255, 257, 263, 251, 251, 249, 257, 249, 249]}, "standard_deviation_of_single_slips_r2SCAN_mJ_per_m2": 5.7, "at_the_fault_r2SCAN": {"on_the_coarser_mesh_mJ_per_m2": 271, "expansion_along_the_normal_ang": 0.098, "bonds_across_a_plane": {"Al–N": {"count": 33.0, "mean_ang": 1.903}, "N–Sc": {"count": 3.0, "mean_ang": 2.06}}}, "before_the_slip_r2SCAN": {"a_ang": 3.146, "c_ang": 4.993, "a_over_the_host's": 1.0124, "bonds_in_the_cell": {"Al–N": {"count": 264.0, "mean_ang": 1.897}, "N–Sc": {"count": 24.0, "mean_ang": 2.057}}, "mean_bader_charges_e": {"Al": 2.5, "Sc": 1.89, "N": -2.45}, "cell_ang": [[9.437, -5.448, 0.0], [0.0, 10.897, 0.0], [0.0, 0.0, 14.979]], "atoms_ang": ["Al 1.581 0.911 0.288", "Al 3.097 3.646 0.299", "Al 4.698 0.909 0.264", "Sc 6.290 3.647 0.211", "Al 7.876 0.869 0.329", "Al 0.038 9.093 0.295", "Al 1.560 6.351 0.298", "Al 3.109 -1.838 0.284", "Al 4.675 6.378 0.297", "Al 6.321 -1.841 0.288", "Al 7.911 -4.520 0.315", "Al 0.012 3.623 0.292", "N 1.582 0.908 2.194", "N 3.136 3.664 2.208", "N 4.700 1.064 2.137", "N 6.290 3.690 2.289", "N 7.859 0.901 2.294", "N -0.020 9.088 2.205", "N 1.562 6.335 2.211", "N 3.011 -1.895 2.168", "N 4.706 6.363 2.210", "N 6.412 -1.903 2.163", "N 7.898 -4.556 2.221", "N 0.040 3.608 2.192", "Al 3.127 1.861 2.782", "Al 4.698 4.567 2.822", "Al 6.250 1.880 2.783", "Al 7.873 4.552 2.815", "Al 0.035 7.290 2.795", "Al 1.545 -0.904 2.783", "Al 3.128 7.240 2.798", "Sc 4.719 -0.903 2.730", "Al 6.314 -3.675 2.785", "Al 7.908 -0.981 2.775", "Al 0.017 1.805 2.798", "Al 1.568 4.535 2.790", "N 3.118 1.828 4.689", "N 4.685 4.575 4.739", "N 6.128 1.901 4.658", "N 7.866 4.547 4.713", "N 0.142 7.351 4.711", "N 1.604 -0.876 4.682", "N 3.192 7.276 4.709", "N 4.732 -0.900 4.812", "N 6.283 -3.672 4.713", "N 7.868 -1.099 4.653", "N 0.014 1.784 4.705", "N 1.565 4.528 4.689", "Al 1.581 0.914 5.287", "Al 3.133 3.629 5.288", "Al 4.666 0.934 5.317", "Al 6.266 3.665 5.274", "Sc 7.828 0.884 5.162", "Al 0.035 9.154 5.274", "Al 1.643 6.340 5.257", "Al 3.140 -1.809 5.298", "Al 4.726 6.361 5.337", "Al 6.288 -1.873 5.310", "Al 7.871 -4.541 5.296", "Al 0.018 3.586 5.287", "N 1.587 0.935 7.190", "N 3.152 3.599 7.189", "N 4.688 0.916 7.219", "N 6.308 3.620 7.185", "N 7.733 0.835 7.221", "N 0.008 9.247 7.157", "N 1.708 6.266 7.130", "N 3.125 -1.805 7.197", "N 4.750 6.352 7.305", "N 6.284 -1.837 7.215", "N 7.872 -4.515 7.207", "N 0.008 3.636 7.196", "Al 3.138 1.811 7.799", "Al 4.724 4.476 7.766", "Al 6.249 1.809 7.809", "Al 7.853 4.572 7.778", "Sc 0.014 7.273 7.726", "Al 1.580 -0.854 7.791", "Al 3.136 7.284 7.763", "Al 4.711 -0.907 7.764", "Al 6.340 -3.611 7.816", "Al 7.852 -0.939 7.795", "Al 0.021 1.825 7.777", "Al 1.604 4.511 7.777", "N 3.133 1.783 9.698", "N 4.719 4.345 9.652", "N 6.287 1.788 9.726", "N 7.855 4.529 9.695", "N -0.029 7.274 9.792", "N 1.550 -0.879 9.699", "N 2.974 7.356 9.640", "N 4.707 -0.910 9.680", "N 6.436 -3.548 9.730", "N 7.895 -0.890 9.694", "N 0.049 1.832 9.675", "N 1.581 4.546 9.692", "Al 1.576 0.910 10.290", "Al 3.123 3.578 10.275", "Al 4.704 0.898 10.285", "Al 6.304 3.588 10.308", "Al 7.860 0.903 10.297", "Al 0.003 9.087 10.299", "Al 1.527 6.360 10.308", "Al 3.114 -1.781 10.277", "Sc 4.679 6.335 10.138", "Al 6.315 -1.740 10.273", "Al 7.951 -4.545 10.253", "Al 0.008 3.634 10.277", "N 1.600 0.901 12.193", "N 3.105 3.604 12.174", "N 4.697 0.922 12.197", "N 6.294 3.636 12.259", "N 7.876 0.922 12.198", "N 0.036 9.061 12.197", "N 1.542 6.343 12.210", "N 3.150 -1.814 12.195", "N 4.578 6.293 12.189", "N 6.291 -1.646 12.167", "N 8.024 -4.609 12.126", "N -0.006 3.628 12.188", "Al 3.138 1.818 12.775", "Al 4.645 4.521 12.762", "Al 6.296 1.773 12.765", "Al 7.936 4.535 12.760", "Al -0.007 7.264 12.784", "Al 1.581 -0.903 12.777", "Al 3.092 7.261 12.783", "Al 4.701 -0.877 12.797", "Sc 6.307 -3.636 12.694", "Al 7.886 -0.869 12.787", "Al 0.051 1.813 12.776", "Al 1.560 4.536 12.778", "N 3.137 1.832 14.676", "N 4.568 4.609 14.645", "N 6.306 1.659 14.650", "N 8.008 4.621 14.641", "N -0.014 7.267 14.713", "N 1.591 -0.895 14.678", "N 3.109 7.273 14.683", "N 4.707 -0.936 14.740", "N 6.297 -3.663 14.768", "N 7.887 -0.926 14.698", "N 0.025 1.833 14.682", "N 1.544 4.547 14.684"]}, "run_times": ["r²SCAN relaxation of the perfect crystal, in the DFT code (4 atoms): 10 s on 8 vCPUs (AMD EPYC).", "r²SCAN relaxation and single point of the perfect alloy, in the DFT code, 3 runs (144 atoms): 341 to 504 s each on 16 vCPUs (AMD EPYC, Intel Xeon).", "r²SCAN relaxation and single point of the alloy, slipped on one plane, in the DFT code, 54 runs (144 atoms): 227 to 959 s each on 16 vCPUs (AMD EPYC, Intel Xeon).", "HSE06 single points on r²SCAN's structures, in the DFT code (144 atoms): 5,691 s on 32 vCPUs (AMD EPYC 9755).", "PBEsol search for the perfect crystal's volume, in the DFT code (4 atoms): 4 s on 8 vCPUs (AMD EPYC).", "PBEsol single points on r²SCAN's structures, in the DFT code, 19 runs (144 atoms): 59 to 430 s each on 16 vCPUs (AMD EPYC, AMD EPYC 9755, AMD EPYC 9R45, Intel Xeon)."]}